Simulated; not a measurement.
{"property": "formation energy and charge levels of a defect in a 2D semiconductor or insulator", "host": "monolayer PdS₂ (pentagonal)", "formula": "PdS2", "defect": "Au on a site of Pd", "symbol": "Au_Pd", "series": ["Atoms on a site of Pd, in monolayer PdS₂, with what is put in changing", "Monolayers with Au on the site of a cation, with the host changing"], "method": "Plane-wave PAW DFT in our DFT code, on a free-standing monolayer that repeats only in its plane, with no symmetry and no vibrations. r²SCAN+rVV10 made 53 rough relaxations in a cell of 48 sites at one k-point, from different sites, remade bonds, random moves and net spins, and from the lowest neutral shapes among 120 relaxations in the learned potential PET-MAD and in another. r²SCAN+rVV10 relaxed the lowest few at each charge in the main cell of 72 sites at Γ, and HSE06, which has no dispersion here, relaxed the lowest few of those, and each charge's shape at the next. r²SCAN+rVV10 also tried HSE06's lowest. rev-vdW-DF2 relaxed only r²SCAN+rVV10's lowest, or failing that HSE06's. Each of these three functionals has its own lattice, which is held. Forces were brought under 0.025 eV/Å. The charges from −2 to +2 were tried. The screened hybrid is a single point on HSE06's structure. It is r²SCAN with a share of exact exchange that follows the sheet's calculated screening, from 7% at short range to 100% at long range. Spin–orbit coupling is only in the values that name it, which are single points with any moment along the normal. Each listed charge's lowest state in the main cell was tested by our DFT code's search for lower electronic states. A charged cell is corrected to a lone defect by our own form of the dielectric-slab correction (after Komsa and others, Phys. Rev. X 4, 031044), with r²SCAN+rVV10's static polarisabilities and the far atoms' potentials.", "lab_check_and_known_error": "This kind missed its lab check for levels, sites and ionisation energies, and passed it for the type of doping. The levels were measured by tunnelling in Mo and W dichalcogenides on substrates, while these sheets are free, and are themselves uncertain by 0.1 to 0.35 eV. With spin–orbit shifts added, HSE06's one-electron levels missed 21 measured depths by 0.30 eV on average (14% of the gap, against a mark of 10%), mostly by being shallower, and ordered 87% of clearly different pairs rightly. Its charge transition levels missed 12 by 0.29 eV (15%), the screened hybrid's by 0.27 (14%), and both ordered only 55% rightly. HSE06 had the measured type of doping in 24 of 26 cases, and the site, shape or spin in 10 of 14, some of them measured on thicker crystals, and two hosts' ionisation energies missed by 3% on average. Before doubtful measurements were set aside those were 25 of 29, 10 of 15 and, for three hosts, 6%. No formation energy was checked against a measurement. In r²SCAN+rVV10, and mostly in Mo and W dichalcogenides, a cell about twice as large moved formation energies and levels by 0.02 eV on average (under 1% of the mean energy or gap), though a shallow carrier's can move by 0.2. In that functional VASP repeated 49 formation energies to 0.02 eV on average (0.7% of their mean size), and 99 levels to under 0.01 eV (0.3% of the gap). In 59 cases from across this kind, a search with three times the starts found an HSE06 state that was over 0.1 eV lower (4% of a typical gap) at 10 of 195 charges, by up to 0.85 eV, though at none in a Mo or W dichalcogenide.", "definitions": "A defect counts as named while its guests stay near their sites and no other atom leaves its own by most of a bond. Other defects of the same atoms, such as swaps, weren't searched in full. Charge transition levels are thermodynamic, between the lowest shapes and spins found at each charge, and include the weakly screened energy of charging a sheet in vacuum. Of the band gaps, only the screened hybrid's and G₀W₀'s have that energy too, so a level just beyond another method's edge (a negative depth) can be inside a free sheet's gap. The screened hybrid's depths can be a few tenths of an eV too large, as its gap is mostly wider than G₀W₀'s and lacks spin–orbit coupling. A substrate or a dielectric would narrow the gap, and make donors and acceptors shallower. A carrier spreads over the cell if its mean weight on the outer half of the atoms is over 60% of that on all. A charge that is only such a carrier isn't counted, and a method that doesn't hold a charge has no value for its levels. A defect that is positive at mid-gap acts as a donor, and one that is negative as an acceptor, while a neutral one may still be a deep trap. There two charges are given where a level lies within 0.1 eV, and a neutral defect's spread carrier counts as given up. The screening length is 2π times the in-plane polarisability. One-electron levels are Kohn–Sham eigenvalues above that method's valence band, aligned by the far atoms with no charge correction. They're among the ten bands on either side of the last filled one, less those that spread over the cell. Without spin or spin–orbit coupling each holds two electrons. HSE06's solid reservoirs have r²SCAN+rVV10's cells, which are scaled to its own minimum unless they hold layers, chains or molecules. In a limit that is rich in one of the host's elements, the monolayer sets the other's, and no further compound is considered. A method in which the monolayer is unstable against its elements has no such limits. Heights count from the bent sheet, and nearest atoms are in Å from the defect's middle, with z along the normal. Moments are Hirshfeld's. A small v is a vacancy.", "notes": ["HSE06 suits metals poorly, so its formation energies that rest on metallic Pd are less sure, though the levels don't rest on that. In HSE06, r²SCAN+rVV10 and rev-vdW-DF2 that metal has a cohesion of about 3.0, 4.4 and 4.0 eV an atom.", "Au_Pd(-1) bends or strains the whole cell, so its energy depends on the cell's size.", "At the charge +2, r²SCAN+rVV10 didn't hold a further hole at the defect.", "At the charge -2, r²SCAN+rVV10 didn't hold a further electron at the defect."], "host_values": {"lattice_constants_Å": {"HSE06": [5.427, 5.524], "r²SCAN+rVV10": [5.407, 5.526], "rev-vdW-DF2": [5.435, 5.551]}, "bonds_in_HSE06_Å": {"S–S": [2.08], "Pd–S": [2.31, 2.32]}, "band_gap_eV": {"HSE06": 2.19, "screened hybrid": 2.76, "r²SCAN+rVV10": 1.44, "rev-vdW-DF2": 1.3, "r²SCAN+rVV10 with spin–orbit coupling": 1.41, "G₀W₀ from r²SCAN, on HSE06's structure": 2.49}, "valence_band_from_the_vacuum_eV": {"HSE06": -6.2, "screened hybrid": -6.53, "r²SCAN+rVV10": -5.75, "rev-vdW-DF2": -5.78, "r²SCAN+rVV10 with spin–orbit coupling": -5.75}, "static_screening_length_in_r²SCAN+rVV10_Å": 24.8, "formation_energy_eV_per_formula_unit": {"HSE06": -1.29, "r²SCAN+rVV10": -0.65, "rev-vdW-DF2": -0.58}}, "formation_energy_when_neutral_eV": {"from fcc Au and fcc Pd": {"HSE06": 1.79, "r²SCAN+rVV10": 1.47, "rev-vdW-DF2": 1.37}, "on the two limits": "They are lower bounds, since a guest's own compounds with the host's elements may form first, which can raise them by several eV.", "S-rich, with Au from fcc Au": {"HSE06": 0.51, "r²SCAN+rVV10": 0.82, "rev-vdW-DF2": 0.78}, "Pd-rich, with Au from fcc Au": {"HSE06": 1.79, "r²SCAN+rVV10": 1.47, "rev-vdW-DF2": 1.37}}, "charge_with_the_Fermi_level_at_mid_gap": {"HSE06": "0", "screened hybrid": "0", "r²SCAN+rVV10": "0", "rev-vdW-DF2": "0"}, "charges_stable_within_the_gap": {"HSE06": [1, 0], "screened hybrid": [1, 0, -1]}, "charge_transition_levels": [{"transition": "(+1/0)", "from_the_vacuum_eV": {"HSE06": -5.38, "screened hybrid": -5.39, "r²SCAN+rVV10": -5.29, "rev-vdW-DF2": -5.39, "r²SCAN+rVV10 with spin–orbit coupling": -5.26}, "above_the_valence_band_eV": {"HSE06": 0.82, "screened hybrid": 1.13, "r²SCAN+rVV10": 0.46, "rev-vdW-DF2": 0.39, "r²SCAN+rVV10 with spin–orbit coupling": 0.48}, "below_the_conduction_band_eV": {"HSE06": 1.37, "screened hybrid": 1.62, "r²SCAN+rVV10": 0.98, "rev-vdW-DF2": 0.91, "r²SCAN+rVV10 with spin–orbit coupling": 0.93}}, {"transition": "(0/-1)", "from_the_vacuum_eV": {"HSE06": -3.99, "screened hybrid": -4.03, "r²SCAN+rVV10": -3.98, "rev-vdW-DF2": -4.16, "r²SCAN+rVV10 with spin–orbit coupling": -3.94}, "above_the_valence_band_eV": {"HSE06": 2.22, "screened hybrid": 2.5, "r²SCAN+rVV10": 1.77, "rev-vdW-DF2": 1.62, "r²SCAN+rVV10 with spin–orbit coupling": 1.8}, "below_the_conduction_band_eV": {"HSE06": -0.03, "screened hybrid": 0.25, "r²SCAN+rVV10": -0.34, "rev-vdW-DF2": -0.32, "r²SCAN+rVV10 with spin–orbit coupling": -0.39}}], "agreement_of_the_methods": "HSE06, r²SCAN+rVV10 and rev-vdW-DF2 agree on the sign of the formation energy from the elements, and span 0.42 eV, or 23% of the largest. HSE06, screened hybrid, r²SCAN+rVV10 and rev-vdW-DF2 agree on its charge at mid-gap. From the vacuum, the 4 functionals' (+1/0) levels span 0.10 eV, or 5% of HSE06's gap. From the vacuum, the 4 functionals' (0/-1) levels span 0.18 eV, or 8% of HSE06's gap.", "states": [{"charge": 1, "method": "HSE06", "net_spin_μB": 0, "structure": "One Au lies on a site of Pd, with 4 S at 2.37 Å.", "Bader_charges_e": ["Au +0.43"], "one_electron_levels_in_the_gap_eV": {"HSE06": ["1.48: empty, 64% on S, 22% on Au, 14% on Pd", "2.10: empty, 52% on S, 47% on Pd"], "r²SCAN+rVV10 with spin–orbit coupling": ["0.88 (×2): empty", "1.35 (×2): empty"]}, "charge_correction_eV": 0.73, "nearest_atoms": ["Au 0.00 0.00 0.00", "S -0.55 2.20 0.65", "S 0.55 -2.20 -0.65", "S -2.20 -0.60 0.64", "S 2.20 0.60 -0.65", "S 3.28 -0.63 0.64", "S -3.28 0.63 -0.64", "S 0.58 3.38 -0.64", "S -0.58 -3.38 0.64"]}, {"charge": 0, "method": "HSE06", "net_spin_μB": 1, "structure": "One Au lies on a site of Pd, with 4 S at 2.42 (×2) and 2.46 (×2) Å. The sheet bends by 0.2 Å across the cell.", "largest_moments_μB": ["Au 0.28", "S 0.14", "S 0.14", "S 0.12", "S 0.12"], "Bader_charges_e": ["Au +0.36"], "one_electron_levels_in_the_gap_eV": {"HSE06": ["1.08: up, filled, 66% on S, 22% on Au, 12% on Pd", "2.09: down, empty, 58% on S, 21% on Au, 21% on Pd"], "r²SCAN+rVV10 with spin–orbit coupling": ["0.97: filled", "1.37: empty"]}, "nearest_atoms": ["Au 0.00 0.00 0.00", "S -0.55 2.25 0.72", "S 0.54 -2.25 -0.73", "S -2.24 -0.64 0.81", "S 2.24 0.65 -0.81", "S 3.29 -0.60 0.47", "S -3.29 0.60 -0.47", "S 0.55 3.39 -0.62", "S -0.55 -3.39 0.62"]}, {"charge": -1, "method": "HSE06", "net_spin_μB": 0, "structure": "One Au lies on a site of Pd, with 2 S at 2.32 Å. From it, that site's other neighbours are 2 S at 2.93 Å. The sheet bends by 0.6 Å across the cell.", "Bader_charges_e": ["Au +0.21"], "one_electron_levels_in_the_gap_eV": {"HSE06": ["0.14: filled, 69% on S, 25% on Pd, 6% on Au", "0.26: filled, 74% on S, 24% on Pd", "1.10: filled, 66% on S, 22% on Au, 12% on Pd"], "r²SCAN+rVV10 with spin–orbit coupling": ["0.07 (×2): filled", "0.17 (×2): filled", "0.97 (×2): filled"]}, "charge_correction_eV": 0.73, "nearest_atoms": ["Au 0.00 0.00 0.00", "S -0.46 2.18 0.67", "S 0.46 -2.18 -0.67", "S -2.49 -0.71 1.37", "S 2.49 0.71 -1.38", "S 3.29 -0.50 0.09", "S -3.29 0.50 -0.09", "S -0.53 -3.35 0.76", "S 0.53 3.35 -0.76"]}], "lowest_neutral_shapes_of_the_search": [{"method": "r²SCAN+rVV10, roughly, in the small cell", "above_the_lowest_eV": 0.0, "net_spin_μB": 1, "structure": "One Au lies on a site of Pd, with 4 S at 2.42 (×2) and 2.47 (×2) Å. The sheet bends by 0.2 Å across the cell."}, {"method": "r²SCAN+rVV10, roughly, in the small cell", "above_the_lowest_eV": 1.14, "net_spin_μB": 1, "structure": "One S lies 0.06 Å inwards and 0.93 Å sideways from a site of S, with 1 S at 2.06 Å and 2 Pd at 2.36 and 2.40 Å. One Au lies 0.51 Å along the normal and 0.14 Å sideways from a site of Pd, with 4 S at 2.44 (×2), 2.45 and 2.51 Å. Those two sites are 2.33 Å apart. Of the host's atoms, these have drawn apart: Pd–S from 2.33 to 3.40 Å. The sheet bends by 0.4 Å across the cell."}], "run_times": ["r²SCAN+rVV10 single point in our DFT code (48 atoms): 17 s on 4 vCPUs (AMD EPYC).", "r²SCAN+rVV10 rough relaxations of the search, up to eight in turn, in our DFT code, 15 runs (48 atoms): 74 to 3,033 s each on 4 vCPUs (AMD EPYC, Intel Xeon).", "relaxations with a learned potential, and not DFT (48 atoms): 3 s on one shared H100.", "relaxations with the learned potential PET-MAD, and not DFT (48 atoms): 72 s on 16 vCPUs (Intel Xeon).", "r²SCAN+rVV10 single point in our DFT code, 5 runs (72 atoms): 18 to 61 s each on 16 vCPUs (AMD EPYC, Intel Xeon).", "r²SCAN+rVV10 relaxation in our DFT code, 8 runs (72 atoms): 32 to 172 s each on 16 vCPUs (AMD EPYC, Intel Xeon).", "HSE06 single point in our DFT code (72 atoms): 10 s on one H200.", "HSE06 relaxation in our DFT code, 5 runs (72 atoms): 10 to 16 s each on one H200.", "HSE06 search for a lower electronic state in our DFT code, 3 runs (72 atoms): 18 to 25 s each on one H200.", "r²SCAN+rVV10 search for a lower electronic state in our DFT code, 3 runs (72 atoms): 81 to 186 s each on 16 vCPUs (AMD EPYC, Intel Xeon).", "screened hybrid single point in our DFT code (72 atoms): 20 s on one H100.", "screened hybrid single point with a search for a lower electronic state in our DFT code, 3 runs (72 atoms): 27 to 43 s each on one H200.", "rev-vdW-DF2 single point in our DFT code (72 atoms): 16 s on 16 vCPUs (AMD EPYC).", "rev-vdW-DF2 relaxation with a search for a lower electronic state in our DFT code, 3 runs (72 atoms): 33 to 78 s each on 16 vCPUs (AMD EPYC).", "r²SCAN+rVV10 spin–orbit single point in our DFT code (72 atoms): 13 s on one H100.", "r²SCAN+rVV10 spin–orbit single point with a search for a lower electronic state in our DFT code (72 atoms): 12 s on one H100.", "r²SCAN+rVV10 spin–orbit single point with a search for a lower electronic state in our DFT code, 2 runs (72 atoms): 14 to 16 s each on one H200."]}